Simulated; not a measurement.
{"formula": "BaPdBi", "space_group": "P6_3/mmc", "property": "plasma frequency and Fermi velocity", "method": {"name": "r²SCAN+rVV10", "program": "The DFT code and BoltzTraP2 26.3.1", "known_error": "In our tests on 28 metals, its plasma frequencies missed the measured ones by 13% in the median and were mostly too high, most of all in the magnets Fe and FeSn, at 1.7 and 2.6 times the measured."}, "notes": ["BoltzTraP2 interpolated the bands from 640 irreducible k-points. The sums over the Fermi surface are at 300 K, without spin–orbit coupling. The plasma frequency is Drude's, unscreened. All electrons are taken to have one mean free path λ, which isn't calculated. Correlations that make electrons heavier are left out."], "structure": {"cell": {"a": 4.7, "c": 9.783}, "sites": [["Ba", "2a", 0, 0, 0], ["Pd", "2c", "1/3", "2/3", 0.25], ["Bi", "2d", "1/3", "2/3", 0.75]], "relaxed_in": "r²SCAN+rVV10", "starting_structure": "a calculated one from the Alexandria database"}, "values": {"plasma_frequency_eV": 3.99, "rms_fermi_velocity_1e5_m_per_s": 4.46, "resistivity_times_mean_free_path_1e-16_ohm_m2": 18.8, "lowest_plasma_frequency_eV": 1.08, "highest_plasma_frequency_eV": 4.83, "resistivity_times_mean_free_path_along_best_axis_1e-16_ohm_m2": 13.3, "resistivity_times_mean_free_path_along_worst_axis_1e-16_ohm_m2": 106}, "ground_state": {"method": "r²SCAN+rVV10", "program": "dft", "energy_above_hull_meV_per_atom": 6, "magnetic_order": "none"}, "notes_on_the_results": {"notes": ["The plasma frequency is 4.83 eV in the ab plane and 1.08 along c, with a root mean square of 3.99. On their own k-mesh, these sums have 0.96 states per eV and atom at the Fermi level.", "The resistivity times λ is 13.3 × 10⁻¹⁶ Ω m² in the ab plane and 106 along c, with a harmonic mean of 18.8.", "The remaining notes are on the crystal's structure and ground state.", "The crystal lies 6 meV per atom above another structure of this formula, one built by analogy with a form of BaPdAs, in space group P-6m2."]}, "run_times": {"this_property": ["r²SCAN+rVV10 single point with band energies, 2 runs (6 atoms, 324 k-points): 12 s (bands at 42 k-points) and 16 s (bands at 96 k-points) on 4 vCPUs (AMD EPYC).", "r²SCAN+rVV10 single point with band energies, 5 runs (6 atoms, 324 k-points): from 8 s (bands at 264 k-points) to 14 s (bands at 640 k-points) on 16 vCPUs (AMD EPYC), summing to 52 s.", "BoltzTraP2, band interpolation and Boltzmann transport, 4 runs (6 atoms, 4 bands): from 5 s (264 irreducible k-points) to 8 s (640 irreducible k-points) on 4 vCPUs (AMD EPYC), summing to 26 s.", "Together these used 17 vCPU-minutes."]}}